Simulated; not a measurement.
{"formula": "PtS2", "space_group": "Pnma", "property": "band gap under pressure", "method": {"name": "r²SCAN, from cells of slightly less and more volume with the shape and atoms relaxed, at 0 K", "program": "dft", "known_error": "In our tests of r²SCAN on nine mostly stiff crystals without moments, the gap's dE/d ln V was on average 1.0 eV from the measured one and its dE/dP 7 meV per GPa, though a soft crystal's error per GPa can be many times that."}, "notes": ["The slopes leave out spin–orbit coupling, which can change them."], "caution": "Some of these results are doubtful; see the notes after them.", "structure": {"cell": {"a": 10.856, "b": 3.563, "c": 5.787}, "sites": [["Pt", "4c", 0.1366, 0.25, 0.0775], ["S", "4c", 0.235, 0.25, 0.4511], ["S", "4c", 0.4889, 0.25, 0.7278]], "relaxed_in": "r²SCAN", "starting_structure": "a calculated one from the Open Quantum Materials Database"}, "values": {"gap_slope_with_pressure_meV_per_GPa": -19.6, "gap_slope_with_log_volume_eV": 1.64, "least_direct_gap_slope_with_log_volume_eV": -0.11, "hydrostatic_bulk_modulus_GPa": 83.8}, "ground_state": {"method": "r²SCAN", "program": "dft", "energy_above_hull_meV_per_atom": 86, "band_gap_eV": 0.57, "band_gap_with_spin_orbit_eV": 0.59, "magnetic_order": "none"}, "notes_on_the_results": {"notes": ["With 2% less and more volume (steps of 0.02 in ln V), and the shape and atoms relaxed, the pressure changes by +1.78 and −1.57 GPa, which is a bulk modulus of 83.8 GPa. Each 1% of volume changes a by 0.18%, b by 0.19% and c by 0.63%.", "The r²SCAN gap changes by −33 meV when squeezed and by +32 meV when stretched, so dE/d ln V is 1.64 eV and dE/dP is −19.6 meV per GPa.", "The least direct gap changes by +3 meV when squeezed and by −1 meV when stretched, so its dE/d ln V is −0.11 eV and its dE/dP is 1.4 meV per GPa. The two sides differ, so that slope is rough.", "A slope of under 1 eV in the volume is within the method's error, so even its sign is unsure.", "The remaining notes are on the crystal's structure and ground state.", "The crystal lies 86 meV per atom above another structure of this formula, a measured one (COD 1541044) in space group P-3m1.", "At its size, the gap in r²SCAN is typically 20 to 40% too narrow, by our tests, and can be under half the real one."]}, "run_times": {"this_property": ["r²SCAN relaxation in a fixed cell, 6 runs (12 atoms, 180 k-points): from 10 s (1 step) to 24 s (5 steps) on 16 vCPUs (Intel Xeon), summing to 1.7 min.", "r²SCAN single point with band energies (12 atoms, 96 k-points, bands at 83 k-points): 9 s on 16 vCPUs (Intel Xeon).", "r²SCAN single point with band energies, 2 runs (12 atoms, 96 k-points, bands at 41 k-points): 18 s each on 4 vCPUs (Intel Xeon).", "Together these used 32 vCPU-minutes."]}}